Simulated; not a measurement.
{"formula": "KPdHfF7", "space_group": "Pnna", "property": "effective masses", "method": {"name": "r²SCAN without spin–orbit coupling or phonons, as the bare bands' conductivity masses, averaged over each edge's carriers at 300 K", "program": "The DFT code and BoltzTraP2 26.3.1"}, "notes": ["A carrier's mass is the harmonic mean over directions.", "The distance to the next band is the least at one k-point, among the states within 0.1 eV of the edge.", "The masses are averaged over magnetic domains.", "The moments are held in their order, which a real crystal may have lost at 300 K. Another order, even of nearly the same energy, can halve or double a heavy mass.", "Values are capped at 50 mₑ. A heavier mass is only rough, and the interpolation's noise can make it far too light.", "The remaining notes are on the crystal's structure and ground state.", "r²SCAN can choose the wrong magnetic order, or give one to a crystal that really has none."], "caution": "Some of these results are doubtful; see the notes after them.", "values": {"electron_mass_mₑ": 50, "electron_masses_by_direction_mₑ": {"along c": 22, "along b": "over 50", "along a": "over 50"}, "electron_density_of_states_mass_mₑ": 14, "effective_density_of_conduction_states_at_300_K_per_cm3": 1.3e+21, "distance_to_the_next_conduction_band_of_its_spin_eV": 0.0, "hole_mass_mₑ": 15, "hole_masses_by_direction_mₑ": {"along c": 8.1, "along a": 13, "along b": "over 50"}, "hole_density_of_states_mass_mₑ": 13, "effective_density_of_valence_states_at_300_K_per_cm3": 1.1e+21, "distance_to_the_next_valence_band_of_its_spin_eV": 0.0}, "structure": {"cell": {"a": 11.438, "b": 7.937, "c": 6.317}, "sites": [["K", "4c", 0.25, 0, 0.2277], ["Pd", "4d", 0.598, 0.25, 0.25], ["Hf", "4d", 0.9064, 0.25, 0.25], ["F", "4d", 0.0806, 0.25, 0.25], ["F", "8e", 0.0472, 0.6731, 0.0523], ["F", "8e", 0.1063, 0.5121, 0.639], ["F", "8e", 0.2455, 0.7035, 0.9343]], "relaxed_in": "r²SCAN", "starting_structure": "a calculated one from the Materials Project"}, "ground_state": {"method": "r²SCAN", "program": "dft", "energy_above_hull_meV_per_atom": 16, "magnetic_order": "antiferromagnetic"}, "notes_on_the_results": {"notes": ["Electrons: 21.8 mₑ along c, 110 along b and 180 along a, with a harmonic mean of 49.8. Their density-of-states mass, with all bands and valleys, is 14.0 mₑ. At the edge's own wavevector, the next band of its spin lies 0.03 eV higher. Among the states within 0.1 eV of the edge, that vertical distance falls to zero.", "Holes: 8.06 mₑ along c, 12.9 along a and 2000 along b, with a harmonic mean of 14.8. Their density-of-states mass, with all bands and valleys, is 12.6 mₑ. At the edge's own wavevector, the next band of its spin lies 0.01 eV lower. Among the states within 0.1 eV of the edge, that vertical distance falls to zero.", "The gap of these bands, 2.26 eV, is well under HSE06's, 4.07, so their edges may be other states than the real ones, or have other shapes.", "The magnetic cell is twice as large as the crystal's primitive cell. That folds the bands, so the next band can be the same one, brought from another wavevector.", "The remaining notes are on the crystal's structure and ground state.", "Without a U, the gap in r²SCAN of a compound with moments on an open d shell can be several times too narrow."], "on_the_method": {"known_error": "We have no test on magnets or on bands as narrow as its electrons' and holes', whose masses depend strongly on the functional, and whose real carriers often hop as small polarons."}}, "run_times": {"this_property": ["r²SCAN single point with band energies, 8 runs (80 atoms, 36 k-points, spin-polarised): from 2.9 min (bands at 18 k-points) to 6.9 min (bands at 108 k-points) on 16 vCPUs (AMD EPYC), summing to 46 min.", "BoltzTraP2, band interpolation and Boltzmann transport (80 atoms, 48 bands, 83 irreducible k-points): 5 s on 4 vCPUs (AMD EPYC).", "Together these used 12 vCPU-hours."]}}